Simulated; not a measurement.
{"formula": "YSBr", "space_group": "Pmmn", "property": "Bader charges", "method": {"name": "r²SCAN+rVV10, with Bader's analysis of the density", "program": "our DFT code", "known_error": "In our tests on over 100 crystals, our DFT code's and VASP's mean charges of an element differed by 0.01 e in the median, and by about 0.3 e at most, in perchlorates, where our DFT code's match a calculation with all the electrons."}, "notes": ["A Bader charge is not an oxidation state: in a salt it's usually smaller, and in an alloy it also counts how the atoms share the space.", "Our own script averages the atoms' charges, and gives any maximum of the density on a bond between two like atoms of a non-metal or metalloid to those atoms.", "The remaining notes are on the crystal's structure and ground state.", "The gap in r²SCAN+rVV10 is typically 20 to 30% too narrow, by our tests."], "caution": "The crystal's structure or ground state is in some doubt; see the notes after the results.", "values": {"mean_charges_e": {"Y": 2.06, "S": -1.35, "Br": -0.71}, "mean_basin_volumes_Å3": {"Y": 14.6, "S": 32.4, "Br": 39.9}}, "structure": {"origin_choice": 2, "cell": {"a": 4.062, "b": 5.362, "c": 8.009}, "sites": [["Y", "2a", 0.25, 0.25, 0.1416], ["S", "2b", 0.25, 0.75, 0.0882], ["Br", "2b", 0.25, 0.75, 0.6163]], "relaxed_in": "r²SCAN+rVV10", "starting_structure": "a calculated one, made by putting other elements into a structure from the Materials Project or the Crystallography Open Database and relaxing it with the learned potential PET-OMat"}, "ground_state": {"method": "r²SCAN+rVV10", "program": "our DFT code", "energy_above_hull_meV_per_atom": 0, "magnetic_order": "none"}, "notes_on_the_results": {"notes": ["The remaining notes are on the crystal's structure and ground state.", "The crystal's relaxation moved far from the starting structure."]}, "run_times": {"this_property": ["Our DFT code, r²SCAN+rVV10 single point with Bader charges (6 atoms, 210 k-points): 17 s on 4 vCPUs (Intel Xeon)."]}}